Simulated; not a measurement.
{"formula": "Zr10Sn3Bi3", "space_group": "P-62m", "property": "Bader charges", "method": {"name": "r²SCAN, with Bader's analysis of the density", "program": "our DFT code", "known_error": "In our tests on over 100 crystals, our DFT code's and VASP's mean charges of an element differed by 0.01 e in the median, and by about 0.3 e at most, in perchlorates, where our DFT code's match a calculation with all the electrons."}, "notes": ["Sites are numbered by element in the order of the structure's list, and are given only where an element's atoms differ by 0.05 e or more.", "A Bader charge is not an oxidation state: in a salt it's usually smaller, and in an alloy it also counts how the atoms share the space.", "Our own script averages the atoms' charges, and gives any maximum of the density on a bond between two like atoms of a non-metal or metalloid to those atoms.", "Electrons between the atoms, as in an electride, count as an atom's unless the density has a maximum there.", "The values leave out spin–orbit coupling."], "structure": {"cell": {"a": 8.596, "c": 5.822}, "sites": [["Zr", "3f", 0.2569, 0, 0], ["Zr", "3g", 0.7574, 0, 0.5], ["Zr", "4h", "1/3", "2/3", 0.245], ["Sn", "3f", 0.6162, 0, 0], ["Bi", "3g", 0.3941, 0, 0.5]], "relaxed_in": "r²SCAN", "starting_structure": "a calculated one from the Alexandria database"}, "values": {"mean_charges_e": {"Zr": 1.01, "Sn": -1.74, "Bi": -1.61}, "charges_of_unlike_sites_e": {"Zr1": 1.1, "Zr2": 0.98, "Zr3": 0.95}, "mean_basin_volumes_Å3": {"Zr": 18.8, "Sn": 30.2, "Bi": 31.2}}, "ground_state": {"method": "r²SCAN", "program": "our DFT code", "energy_above_hull_meV_per_atom": 8, "magnetic_order": "none"}, "run_times": {"this_property": ["Our DFT code, r²SCAN single point with Bader charges (16 atoms, 324 k-points): 88 s on 4 vCPUs (Intel Xeon)."]}}